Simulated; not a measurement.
{"film": "amorphous In–Ga–Zn oxide (In:Ga:Zn = 5:1:6)", "defect": "one Cl in place of an O", "series": "Cl atoms in place of O in amorphous In–Ga–Zn oxide (In:Ga:Zn = 5:1:6), from site to site", "method": "Plane-wave PAW DFT in our DFT code, at the one k-point (¼, ¼, ¼) and at the film's own fixed lattice. r²SCAN found the structures, with the middle of a smooth cutoff at 330 eV in the searches and then at 540 eV. HSE06, DD-PBE0 and HISS are single points at those structures, at 510 eV. DD-PBE0 has 1/ε∞ = 0.256 of exact exchange, by the film's calculated ε∞, and HISS is a double range-separated hybrid. An even number of electrons was relaxed without spin, and then tested for a lower magnetic state in r²SCAN, but not in the hybrids. \"HSE06, relaxed\" is no single point, but has each structure converged again in HSE06. At each charge DFT relaxed starting structures about the site. Where a first round of those gave a form of the wanted sort, with an even number of electrons, a learned potential proposed more. The lowest form of that sort was taken, which needn't be the lowest in the cell. Where hops were searched, it then settled, step by step, into any lower minimum that it reaches with its charge kept, either over less than 0.2 eV or, if that minimum is no hop away, by a way no higher than its lowest hop. The film wasn't annealed about it. At +1 it's the ion Cl⁻ at the chosen O's site, or within 2.5 Å of it. At −1, r²SCAN searched for a form that traps two further electrons on metals, of which one lies within 4.2 Å of that site or of the ion. Where there is none, or the level (+1/−1) lies over the conduction edge, it's a shallow donor as far as this search shows, and any such trap is at most metastable. Its starts had the ion at or beside its site, so that form and level are for an ion that has had no time to diffuse away. Parting into a neutral vacancy and a distant ion is often lower, and is estimated apart, where both were calculated. That adds the vacancy's formation energy to that of the added ion that is its cell's lowest in r²SCAN, with no interaction or barrier. Charge 0 wasn't searched, since all three traps of one electron that we tested gave it to the band in a larger cell. A formation energy has the Fermi level at the same method's conduction edge, counts Cl from ½Cl₂ and O from ½O₂ at rest, and has Kumagai and Oba's correction for a charge's images. A level (q/q′) is the Fermi level at which those charges' lowest forms tie. Unless they say otherwise, levels are counted from the same method's conduction edge in the perfect cell, with its atoms at rest, so a positive one is in the band. The valence edge is that cell's highest filled level, and a level under it means that the holes would rather be in the band. Two charges' forms may lie at different places, and what is calculated from both then includes the energy of that move. The edges are from a 2×2×2 mesh through Γ. Electrons that spread over more than a quarter of the atoms are the band's, and give no value. Atoms' charges and spins, lengths and harmonic wavenumbers are r²SCAN's, the last with all but the defect's own atoms held. A free energy adds the ideal gases, those atoms' modes and an O₂'s spin states, less the chosen O's three modes for each O of the film that those atoms include or replace, and no other change in the film's vibrations or edges. To see whether the glass itself had relaxed, each of r²SCAN's forms was undone and relaxed, which can miss a gain. A form one hop away wasn't, and may include one. It's the end of a hop that was recorded, and others may end lower. In, Ga and Zn count as bonded to O, F or N within 2.65, 2.35 and 2.5 Å, and to Cl within 0.35 more. Two anions are bonded within 2.1 Å, or 2.3 with Cl. A metal's count of O leaves out an added O₂. Its bond to O is broken or made if it passes that length by 0.15 Å on both sides. Coordinates are in Å from the middle of the defect's anions, or from the O that has most of a lone hole, as are a form's distances to the chosen site and to other forms. The film's change leaves out any atom that is added or taken out, with its bonds.", "film's_making": "The film is modelled by 7 cubic, periodic and stoichiometric cells of 162 atoms, with no surface and no hydrogen of their own. A learned potential cooled each from a melt, at 10 K/ps from 1,900 to 700 K, at no pressure. 1 more of this film's cells was dropped for beginning to crystallise. r²SCAN relaxed the cells to zero pressure, though a cube keeps a shear stress of about 1 GPa, and aged them: it put a vacancy (neutral, and +2) or a proton at each O, or a hydride beside each metal atom, relaxed, undid that and relaxed again, and kept any form that was over 0.04 eV lower with no O–O or metal–metal bond. A wider search can still find lower ones. A sputtered or ALD film isn't made so, and its structure may differ.", "known_errors": "At 30 sites of ten such defects in three compositions, r²SCAN's search was repeated with up to twice the starts and other random shakes. Of their 55 forms, 51 kept their energy within 0.05 eV. The other four differed by 0.3 to 0.5 eV (20 to 35% of r²SCAN's mean gap), two each way, so a search can miss a lower form. The two that fell were among the five traps beside F or Cl, so the level (+1/−1) may well be too high, there by 0.15 eV. In cells four times as large, relaxed again in r²SCAN at the lower cutoff and with no new search, 55 formation energies moved by 0.13 eV, and 39 levels by 0.12 (root mean squares; both about 9% of that gap). Those of charged added O, of two holes and of two trapped electrons moved by up to 0.5. At the same structures, 16 r²SCAN levels differed in VASP by 0.04 eV, and 47 formation energies by 0.08 (root mean squares; 3 and 6% of that gap). At 15 sites this defect's formation energy at +1 was higher there, by 0.13 eV (9%) on average, for a reason that we haven't traced. From each method's conduction edge, 27 two-electron levels of added O, and of N, F or Cl in an O's place, lay on average 0.60 eV higher in r²SCAN than in the RPA with G₀W₀'s edge, and 0.42 higher in HSE06 (20 and 14% of G₀W₀'s gap). DD-PBE0's and HISS's differed from the RPA's by 2 and 4% of it (root mean squares).", "lab_check": "No energy or level of this defect in an amorphous film was compared with a measurement, so those and their trends with composition are unchecked. In crystals, the enthalpies of making ZnCl₂, GaCl₃ and InCl₃ from their metals' oxides and Cl₂, with O₂ given off, were compared with measured ones, at 298 K and with r²SCAN's harmonic modes. HSE06's were 0.06 eV off for each Cl (a root mean square; 25% of these small enthalpies), within our bar of 0.2 eV, r²SCAN's 28%, DD-PBE0's 24% and HISS's 9%. HSE06's changes between metals were off by 12% of the measured changes, within our bar of 50%. None has dispersion, which would lower these open crystals, so errors may cancel there. HSE06's gap of amorphous InGaZnO₄ is 21% under measured ones, and DD-PBE0's and HISS's are 8 to 9% over.", "cell": {"atoms": "In30 Ga6 Zn36 O90", "side_Å": 12.75, "film's_density_g/cm³": 6.14}, "site": "cell 4, site 151 (In2Ga), an O that was chosen at random, apart from its cell's others", "that_O_in_the_perfect_film": {"its_metals_(and_how_many_O_each_has)": "Ga at 1.84 Å (4 O), In at 2.06 Å (4 O), In at 2.16 Å (6 O)", "Bader_charge_e": -1.31, "electron's_potential_energy_over_the_mean_at_O_eV": -0.32, "atoms_within_3.5_Å_of_it_xyz": "O 0.00 0.00 0.00; Ga 1.58 -0.49 -0.79; In -0.17 -0.81 1.88; In -0.30 1.76 -1.22; O 2.05 1.35 -1.03; O 1.06 -1.47 -2.23; O -0.18 1.03 2.90; O -2.27 0.81 -1.93; O -1.33 2.85 0.16; O 2.96 -1.14 0.17; O -0.03 -3.22 0.57; Zn -0.60 2.61 1.90; O -2.04 -1.62 2.09; Zn 0.02 -3.11 -1.42"}, "cell's_gap_eV": {"r²SCAN": 1.13, "HSE06": 2.22, "DD-PBE0": 2.97, "HISS": 3.11, "HSE06, relaxed": 2.28}, "calculated_static_permittivity_in_the_correction": 13.6, "charges": [{"charge": "+1", "starting_structures": "26", "it_is": "a chloride ion", "its_anions": [{"atom": "Cl", "its_metals_(and_how_many_O_each_has)": "Ga at 2.24 Å (3 O), In at 2.47 Å (4 O)", "Bader_charge_e": -0.6}], "from_the_chosen_site_Å": 0.54, "film's_change": {"furthest_move": "Zn by 1.87 Å", "move_over_0.5_Å": "2 Zn, 1 In and 2 O", "bonds_broken": "2 In–O and 4 Zn–O", "bonds_made": "1 In–O and 3 Zn–O"}, "atoms_within_3.5_Å_xyz": "Cl 0.00 0.00 0.00; Ga 2.08 -0.41 -0.73; In 0.33 -0.93 2.26; O -0.99 2.70 0.34; O -2.02 0.93 -1.93; O 1.56 -1.54 -2.08; O 2.62 1.34 -0.85; Zn -1.84 -1.04 -2.23; O 0.45 -3.03 0.90; O 0.30 1.04 3.04; O -1.60 -1.58 2.36; O -1.40 -2.69 -1.24; Zn -0.10 2.63 1.98; Zn -1.61 -2.84 0.76; Zn 0.52 -3.11 -1.17; In -0.37 3.01 -1.55; O -3.34 -0.78 0.15; O 0.59 1.76 -2.93", "its_own_atoms'_wavenumbers_cm⁻¹": [294, 265, 153], "formation_energy_eV": {"r²SCAN": 1.08, "HSE06": 1.41, "DD-PBE0": 1.73, "HISS": 1.94, "HSE06, relaxed": 1.43}, "of_which_the_images'_correction_in_r²SCAN_eV": 0.06, "to_add_for_a_free_energy_eV": {"against": "1 bar of Cl₂ and 0.2 bar of O₂", "100 °C": -0.03}}, {"charge": "−1", "starting_structures": "41, of which 26 shared their charge with a band, or had no bond to hold it", "it_is": "a chloride ion, with two electrons trapped near it", "its_anions": [{"atom": "Cl", "its_metals_(and_how_many_O_each_has)": "Zn at 2.34 Å (3 O), In at 2.51 Å (5 O), In at 2.86 Å (4 O)", "Bader_charge_e": -0.65}], "trapped_electrons": {"of_the_highest_filled_level": "In with 3 O has 17% (and gains 0.61 e), Ga with 3 O has 17% (and gains 0.54 e)", "closest_of_those_metals": "In–Ga at 2.62 Å, against 3.22 in the perfect film"}, "from_the_chosen_site_Å": 2.98, "film's_change": {"furthest_move": "O by 1.22 Å", "move_over_0.5_Å": "2 O, 1 In and 2 Zn", "bonds_broken": "1 In–O and 2 Zn–O", "bonds_made": "1 In–O, 1 Ga–O and 1 Zn–O"}, "atoms_within_3.5_Å_xyz": "Cl 0.00 0.00 0.00; Zn -1.63 -0.78 1.48; In -1.55 -0.35 -1.94; O 0.68 1.15 2.50; In 2.72 -0.90 0.12; O -0.20 1.65 -2.36; O -2.75 -0.90 -0.12; O 2.69 1.17 -0.28; O 1.78 -1.86 -1.45; Zn 1.49 2.14 -1.43; Zn 1.79 2.06 1.33; O -0.73 -2.03 2.55; O -2.37 0.90 2.18; O 2.56 -0.96 2.19", "its_own_atoms'_wavenumbers_cm⁻¹": [280, 252, 134], "trapped_electrons'_Kohn–Sham_level_from_the_conduction_edge_eV": {"r²SCAN": -0.61, "HSE06": -1.32, "DD-PBE0": -2.03, "HISS": -1.94, "HSE06, relaxed": -1.34}, "formation_energy_eV": {"r²SCAN": 3.1, "HSE06": 3.09, "DD-PBE0": 2.75, "HISS": 2.97, "HSE06, relaxed": 3.06}, "of_which_the_images'_correction_in_r²SCAN_eV": 0.12, "to_add_for_a_free_energy_eV": {"against": "1 bar of Cl₂ and 0.2 bar of O₂", "100 °C": -0.04}}], "between_the_charges'_forms_in_r²SCAN_Å": {"+1 and −1": 3.2}, "levels_from_the_conduction_edge_eV": {"(+1/−1)": {"r²SCAN": 1.01, "HSE06": 0.84, "DD-PBE0": 0.51, "HISS": 0.51, "HSE06, relaxed": 0.81}}, "stablest_of_these_charges_at_the_conduction_edge,_before_any_hop": {"r²SCAN": "+1", "HSE06": "+1", "DD-PBE0": "+1", "HISS": "+1", "HSE06, relaxed": "+1"}, "those_methods_agree_on_it": true, "formation_energy_of_this_site's_bare_vacancy,_before_any_settling_elsewhere,_by_charge_eV": {"+2": {"r²SCAN": 3.01, "HSE06": 3.33, "DD-PBE0": 4.01, "HISS": 4.53, "HSE06, relaxed": 3.39}, "0": {"r²SCAN": 2.8, "HSE06": 2.61, "DD-PBE0": 2.63, "HISS": 3.06, "HSE06, relaxed": 2.61}}, "energy_of_filling_it_from_½Cl₂,_with_electrons_at_the_conduction_edge_eV": {"from charge 0 to +1": {"r²SCAN": -1.72, "HSE06": -1.2, "DD-PBE0": -0.9, "HISS": -1.12, "HSE06, relaxed": -1.17}, "from charge +2 to +1": {"r²SCAN": -1.93, "HSE06": -1.92, "DD-PBE0": -2.28, "HISS": -2.59, "HSE06, relaxed": -1.96}}, "if_it_parts_into_that_vacancy_and_a_distant_ion": {"added_ions_compared_in_this_cell": 1, "formation_energy_of_the_lowest_at_−1_eV": {"r²SCAN": -0.66, "HSE06": -0.59, "DD-PBE0": -0.95, "HISS": -1.21, "HSE06, relaxed": -0.62}, "its_sum_with_the_neutral_vacancy's_eV": {"r²SCAN": 2.14, "HSE06": 2.03, "DD-PBE0": 1.69, "HISS": 1.85, "HSE06, relaxed": 1.99}, "that_sum_over_the_searched_form_at_−1_eV": {"r²SCAN": -0.96, "HSE06": -1.06, "DD-PBE0": -1.06, "HISS": -1.11, "HSE06, relaxed": -1.07}, "level_(+1/−1)_with_that_sum,_from_the_conduction_edge_eV": {"r²SCAN": 0.53, "HSE06": 0.31, "DD-PBE0": -0.02, "HISS": -0.04, "HSE06, relaxed": 0.28}}, "notes": ["At charge +1, this is the form into which it settled while its hops were searched, 0.45 eV under the first search's lowest in r²SCAN. ", "At charge −1 the ion lies 3.0 Å from its site, so that form may be better seen as an added ion near a neutral vacancy.", "At charge +1, the film doesn't go back once the defect is undone, but in r²SCAN stays 0.20 eV over where it began.", "In r²SCAN, HSE06, DD-PBE0, HISS and relaxed HSE06 it's a shallow donor here, unless the ion can leave its site behind, and this form at −1 is at most metastable."], "note_on_the_runs": "A run of rough relaxations has up to four, with the time of all and the steps of the longest.", "run_times": ["rough r²SCAN relaxations of a search, in our DFT code, 37 runs (162 atoms): 87 to 3,070 s each on 4 vCPUs (AMD EPYC, AMD EPYC 9755, Intel Xeon).", "relaxations with a learned potential, and not DFT (162 atoms): 7 s on one shared H100.", "r²SCAN relaxation and single point, in our DFT code, 4 runs (162 atoms): 180 to 325 s each on 8 vCPUs (AMD EPYC, AMD EPYC 9755).", "single points in HSE06, DD-PBE0, HISS, with the search for lower states, in our DFT code, 3 runs (162 atoms): 43 to 67 s each on one H100.", "HSE06 relaxation and single point, in our DFT code, 3 runs (162 atoms): 27 to 38 s each on one H100.", "r²SCAN force constants by finite differences, in our DFT code, 4 runs (162 atoms): 152 to 673 s each on 8 vCPUs (AMD EPYC, AMD EPYC 9755, Intel Xeon).", "the molecule Cl₂ in each method, with its modes, in our DFT code (2 atoms): 152 s on 8 vCPUs (AMD EPYC).", "the molecule O₂ in each method, in our DFT code (2 atoms): 66 s on one H200.", "rough r²SCAN relaxations of a search, in our DFT code (162 atoms): 12 s on one H200.", "r²SCAN relaxation and single point, in our DFT code (162 atoms): 12 s on one H200.", "single points in HSE06, DD-PBE0, HISS, with the search for lower states, in our DFT code (162 atoms): 39 s on one H200.", "HSE06 relaxation and single point, in our DFT code (162 atoms): 19 s on one H200.", "single points in r²SCAN, HSE06, DD-PBE0, HISS, with the search for lower states, in our DFT code (162 atoms): 144 s on one H200.", "single points in HSE06, with the search for lower states, in our DFT code (162 atoms): 42 s on one H200."]}